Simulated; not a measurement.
{"series": "A film of polar (Pca2₁) Hf₀.₅Zr₀.₅O₂, at the polar bulk's lattice, between Au(111) electrodes", "what_changes": "the film's orientation", "about": "These values are gathered from the members' own records, and the series may have further members that aren't given here. A pair of members is compared in the methods that have both. The methods disagree on it if two put it in opposite orders, each by more than any stated margin, and it's otherwise too close to tell if one is within that margin. Signs are counted likewise. A percentage is null where the mean size is within the margin. Agreement between methods doesn't show that they're right.", "quantities": [{"quantity": "the electron barrier at the top electrode, with the polarisation pointing towards it, with HSE06's band edges, in eV", "methods_and_checks": ["Each is a shorted, periodic stack at 0 K, relaxed in r²SCAN+rVV10 in VASP from one domain, with interfaces that the learned potential PET-MAD proposed. The other methods are single points on that structure. The electrodes are strained onto the film, by amounts and in cells that can differ between members. An alloy is one ordered arrangement. A stack with an electrode of pure Fe, Co or Ni has collinear spin, and any other has no spin, even if it's magnetic. A barrier is the distance from the Fermi level to the film's band edge, extrapolated to its outermost cations along the straight line of the electrostatic potential at its middle's atoms, whose slope is the field. In a polar (001) fluorite that line is fitted with a tail from each face, which falls to 31% a plane, so its field is the one that the middle would have without the faces' distortions. The values with HSE06's edges are r²SCAN+rVV10's, moved by HSE06's shift of the edge in the film's bulk, so for one bulk their changes are r²SCAN+rVV10's own. These ideal interfaces miss our marks against measured ones, which are rough, oxidised and full of defects. Our 52 barriers with HSE06's edges are a mean of 0.6 eV (28%) off, counting three that we couldn't calculate as wholly wrong, and their changes between electrodes 0.47 eV (94%), with 71% of signs right. In GaN the Fermi level always came out too near the valence band, by up to 1.2 eV. In our own tests, HSE06 in the whole stack differed from its edges alone by a mean of 0.15 eV, and by up to 0.7 (25%). An electrode twice as thick moved two stacks' barriers by up to 0.07 eV (3%), and Quantum ESPRESSO matched VASP's PBEsol barriers to a mean of 0.01 eV (under 1%). Faces of nearly the same energy can have very different barriers, and the search can miss a lower one. Between HfO₂, Hf₀.₅Zr₀.₅O₂ and ZrO₂ on one electrode, beyond the usual shift between those films, 30% of the barriers differed by over 0.25 eV (14% of their mean), and the worst by 2.5 eV, which can reverse the change on switching. So such a difference may come from the face that was found, and not from the film or electrode."], "members": [{"member": "(001), 8 cation planes thick", "note": "Its cell has 79 Å², with an electrode strained by up to 4%. The film is reconstructed at the face that the polarisation points away from, which can move a barrier by several tenths of an eV. It has doubts on a distorted electrode.", "HSE06's edges on r²SCAN+rVV10's line-up": 3.44}, {"member": "(111), 6 cation planes thick", "note": "Its cell has 45 Å², with an electrode strained by up to 7%. It has doubts on a distorted electrode.", "HSE06's edges on r²SCAN+rVV10's line-up": 2.58}]}, {"quantity": "the electron barrier at the top electrode, with the polarisation pointing towards it, in eV", "methods_and_checks": ["Each is a shorted, periodic stack at 0 K, relaxed in r²SCAN+rVV10 in VASP from one domain, with interfaces that the learned potential PET-MAD proposed. The other methods are single points on that structure. The electrodes are strained onto the film, by amounts and in cells that can differ between members. An alloy is one ordered arrangement. A stack with an electrode of pure Fe, Co or Ni has collinear spin, and any other has no spin, even if it's magnetic. A barrier is the distance from the Fermi level to the film's band edge, extrapolated to its outermost cations along the straight line of the electrostatic potential at its middle's atoms, whose slope is the field. In a polar (001) fluorite that line is fitted with a tail from each face, which falls to 31% a plane, so its field is the one that the middle would have without the faces' distortions. These ideal interfaces miss our marks against measured ones, which are rough, oxidised and full of defects. Our 52 barriers with HSE06's edges are a mean of 0.6 eV (28%) off, counting three that we couldn't calculate as wholly wrong, and their changes between electrodes 0.47 eV (94%), with 71% of signs right. In GaN the Fermi level always came out too near the valence band, by up to 1.2 eV. In our own tests, HSE06 in the whole stack differed from its edges alone by a mean of 0.15 eV, and by up to 0.7 (25%). An electrode twice as thick moved two stacks' barriers by up to 0.07 eV (3%), and Quantum ESPRESSO matched VASP's PBEsol barriers to a mean of 0.01 eV (under 1%). Faces of nearly the same energy can have very different barriers, and the search can miss a lower one. Between HfO₂, Hf₀.₅Zr₀.₅O₂ and ZrO₂ on one electrode, beyond the usual shift between those films, 30% of the barriers differed by over 0.25 eV (14% of their mean), and the worst by 2.5 eV, which can reverse the change on switching. So such a difference may come from the face that was found, and not from the film or electrode."], "members": [{"member": "(001), 8 cation planes thick", "note": "Its cell has 79 Å², with an electrode strained by up to 4%. The film is reconstructed at the face that the polarisation points away from, which can move a barrier by several tenths of an eV. It has doubts on a distorted electrode.", "r²SCAN+rVV10": 3.02, "PBEsol": 2.7, "LDA": 2.64, "RPBE": 2.75, "TASK": 3.46}, {"member": "(111), 6 cation planes thick", "note": "Its cell has 45 Å², with an electrode strained by up to 7%. It has doubts on a distorted electrode.", "r²SCAN+rVV10": 2.16, "PBEsol": 1.91, "LDA": 1.85, "RPBE": 1.95, "TASK": 2.56}], "agreement": {"margin": 0.05, "all methods": {"on_each_member's_sign": {"agree": 2, "disagree": 0}, "on_each_pair's_order": {"agree": 1, "disagree": 0}}, "PBEsol against r²SCAN+rVV10": {"on_each_member's_sign": {"agree": 2, "disagree": 0}, "on_each_pair's_order": {"agree": 1, "disagree": 0}, "mean_difference": -0.285, "mean_absolute_difference_as_percent_of_the_mean_size": 11.0, "mean_absolute_difference_in_changes_between_members_as_percent_of_their_mean_size": 8.1}, "LDA against r²SCAN+rVV10": {"on_each_member's_sign": {"agree": 2, "disagree": 0}, "on_each_pair's_order": {"agree": 1, "disagree": 0}, "mean_difference": -0.345, "mean_absolute_difference_as_percent_of_the_mean_size": 13.3, "mean_absolute_difference_in_changes_between_members_as_percent_of_their_mean_size": 8.1}, "RPBE against r²SCAN+rVV10": {"on_each_member's_sign": {"agree": 2, "disagree": 0}, "on_each_pair's_order": {"agree": 1, "disagree": 0}, "mean_difference": -0.24, "mean_absolute_difference_as_percent_of_the_mean_size": 9.3, "mean_absolute_difference_in_changes_between_members_as_percent_of_their_mean_size": 7.0}, "TASK against r²SCAN+rVV10": {"on_each_member's_sign": {"agree": 2, "disagree": 0}, "on_each_pair's_order": {"agree": 1, "disagree": 0}, "mean_difference": 0.42, "mean_absolute_difference_as_percent_of_the_mean_size": 16.2, "mean_absolute_difference_in_changes_between_members_as_percent_of_their_mean_size": 4.7}}}, {"quantity": "the electron barrier at the top electrode, with the polarisation pointing away from it, with HSE06's band edges, in eV", "methods_and_checks": ["Each is a shorted, periodic stack at 0 K, relaxed in r²SCAN+rVV10 in VASP from one domain, with interfaces that the learned potential PET-MAD proposed. The other methods are single points on that structure. The electrodes are strained onto the film, by amounts and in cells that can differ between members. An alloy is one ordered arrangement. A stack with an electrode of pure Fe, Co or Ni has collinear spin, and any other has no spin, even if it's magnetic. A barrier is the distance from the Fermi level to the film's band edge, extrapolated to its outermost cations along the straight line of the electrostatic potential at its middle's atoms, whose slope is the field. In a polar (001) fluorite that line is fitted with a tail from each face, which falls to 31% a plane, so its field is the one that the middle would have without the faces' distortions. The values with HSE06's edges are r²SCAN+rVV10's, moved by HSE06's shift of the edge in the film's bulk, so for one bulk their changes are r²SCAN+rVV10's own. These ideal interfaces miss our marks against measured ones, which are rough, oxidised and full of defects. Our 52 barriers with HSE06's edges are a mean of 0.6 eV (28%) off, counting three that we couldn't calculate as wholly wrong, and their changes between electrodes 0.47 eV (94%), with 71% of signs right. In GaN the Fermi level always came out too near the valence band, by up to 1.2 eV. In our own tests, HSE06 in the whole stack differed from its edges alone by a mean of 0.15 eV, and by up to 0.7 (25%). An electrode twice as thick moved two stacks' barriers by up to 0.07 eV (3%), and Quantum ESPRESSO matched VASP's PBEsol barriers to a mean of 0.01 eV (under 1%). Faces of nearly the same energy can have very different barriers, and the search can miss a lower one. Between HfO₂, Hf₀.₅Zr₀.₅O₂ and ZrO₂ on one electrode, beyond the usual shift between those films, 30% of the barriers differed by over 0.25 eV (14% of their mean), and the worst by 2.5 eV, which can reverse the change on switching. So such a difference may come from the face that was found, and not from the film or electrode."], "members": [{"member": "(001), 8 cation planes thick", "note": "Its cell has 79 Å², with an electrode strained by up to 4%. The film is reconstructed at the face that the polarisation points away from, which can move a barrier by several tenths of an eV. It has doubts on a distorted electrode.", "HSE06's edges on r²SCAN+rVV10's line-up": 3.31}, {"member": "(111), 6 cation planes thick", "note": "Its cell has 45 Å², with an electrode strained by up to 7%. It has doubts on a distorted electrode.", "HSE06's edges on r²SCAN+rVV10's line-up": 2.94}]}, {"quantity": "the electron barrier at the top electrode, with the polarisation pointing away from it, in eV", "methods_and_checks": ["Each is a shorted, periodic stack at 0 K, relaxed in r²SCAN+rVV10 in VASP from one domain, with interfaces that the learned potential PET-MAD proposed. The other methods are single points on that structure. The electrodes are strained onto the film, by amounts and in cells that can differ between members. An alloy is one ordered arrangement. A stack with an electrode of pure Fe, Co or Ni has collinear spin, and any other has no spin, even if it's magnetic. A barrier is the distance from the Fermi level to the film's band edge, extrapolated to its outermost cations along the straight line of the electrostatic potential at its middle's atoms, whose slope is the field. In a polar (001) fluorite that line is fitted with a tail from each face, which falls to 31% a plane, so its field is the one that the middle would have without the faces' distortions. These ideal interfaces miss our marks against measured ones, which are rough, oxidised and full of defects. Our 52 barriers with HSE06's edges are a mean of 0.6 eV (28%) off, counting three that we couldn't calculate as wholly wrong, and their changes between electrodes 0.47 eV (94%), with 71% of signs right. In GaN the Fermi level always came out too near the valence band, by up to 1.2 eV. In our own tests, HSE06 in the whole stack differed from its edges alone by a mean of 0.15 eV, and by up to 0.7 (25%). An electrode twice as thick moved two stacks' barriers by up to 0.07 eV (3%), and Quantum ESPRESSO matched VASP's PBEsol barriers to a mean of 0.01 eV (under 1%). Faces of nearly the same energy can have very different barriers, and the search can miss a lower one. Between HfO₂, Hf₀.₅Zr₀.₅O₂ and ZrO₂ on one electrode, beyond the usual shift between those films, 30% of the barriers differed by over 0.25 eV (14% of their mean), and the worst by 2.5 eV, which can reverse the change on switching. So such a difference may come from the face that was found, and not from the film or electrode."], "members": [{"member": "(001), 8 cation planes thick", "note": "Its cell has 79 Å², with an electrode strained by up to 4%. The film is reconstructed at the face that the polarisation points away from, which can move a barrier by several tenths of an eV. It has doubts on a distorted electrode.", "r²SCAN+rVV10": 2.89, "PBEsol": 2.6, "LDA": 2.55, "RPBE": 2.65, "TASK": 3.36}, {"member": "(111), 6 cation planes thick", "note": "Its cell has 45 Å², with an electrode strained by up to 7%. It has doubts on a distorted electrode.", "r²SCAN+rVV10": 2.52, "PBEsol": 2.25, "LDA": 2.19, "RPBE": 2.29, "TASK": 3.0}], "agreement": {"margin": 0.05, "all methods": {"on_each_member's_sign": {"agree": 2, "disagree": 0}, "on_each_pair's_order": {"agree": 1, "disagree": 0}}, "PBEsol against r²SCAN+rVV10": {"on_each_member's_sign": {"agree": 2, "disagree": 0}, "on_each_pair's_order": {"agree": 1, "disagree": 0}, "mean_difference": -0.28, "mean_absolute_difference_as_percent_of_the_mean_size": 10.4, "mean_absolute_difference_in_changes_between_members_as_percent_of_their_mean_size": 5.4}, "LDA against r²SCAN+rVV10": {"on_each_member's_sign": {"agree": 2, "disagree": 0}, "on_each_pair's_order": {"agree": 1, "disagree": 0}, "mean_difference": -0.335, "mean_absolute_difference_as_percent_of_the_mean_size": 12.4, "mean_absolute_difference_in_changes_between_members_as_percent_of_their_mean_size": 2.7}, "RPBE against r²SCAN+rVV10": {"on_each_member's_sign": {"agree": 2, "disagree": 0}, "on_each_pair's_order": {"agree": 1, "disagree": 0}, "mean_difference": -0.235, "mean_absolute_difference_as_percent_of_the_mean_size": 8.7, "mean_absolute_difference_in_changes_between_members_as_percent_of_their_mean_size": 2.7}, "TASK against r²SCAN+rVV10": {"on_each_member's_sign": {"agree": 2, "disagree": 0}, "on_each_pair's_order": {"agree": 1, "disagree": 0}, "mean_difference": 0.475, "mean_absolute_difference_as_percent_of_the_mean_size": 17.6, "mean_absolute_difference_in_changes_between_members_as_percent_of_their_mean_size": 2.7}}}, {"quantity": "the upward polarisation in the film's middle, as a share of the bulk's at the same strain, after relaxing from the upward state", "methods_and_checks": ["Each is a shorted, periodic stack at 0 K, relaxed in r²SCAN+rVV10 in VASP from one domain, with interfaces that the learned potential PET-MAD proposed. The other methods are single points on that structure. The electrodes are strained onto the film, by amounts and in cells that can differ between members. An alloy is one ordered arrangement. A stack with an electrode of pure Fe, Co or Ni has collinear spin, and any other has no spin, even if it's magnetic. The barriers' changes on switching also miss our mark. Eight are a mean of 0.7 eV (130%) from measured ones, which is worse than guessing no change. SrRuO₃'s screening length on BaTiO₃ is 2.1 and 3.4 times two measured ones. An electrode twice as thick moved two stacks' changes by 0.05 eV (14 and 10%). Faces of nearly the same energy can have very different barriers, and the search can miss a lower one. Between HfO₂, Hf₀.₅Zr₀.₅O₂ and ZrO₂ on one electrode, beyond the usual shift between those films, 30% of the barriers differed by over 0.25 eV (14% of their mean), and the worst by 2.5 eV, which can reverse the change on switching. So such a difference may come from the face that was found, and not from the film or electrode."], "members": [{"member": "(001), 8 cation planes thick", "note": "Its cell has 79 Å², with an electrode strained by up to 4%. The film is reconstructed at the face that the polarisation points away from, which can move a barrier by several tenths of an eV. It has doubts on a distorted electrode.", "r²SCAN+rVV10": 1.02}, {"member": "(111), 6 cation planes thick", "note": "Its cell has 45 Å², with an electrode strained by up to 7%. It has doubts on a distorted electrode.", "r²SCAN+rVV10": 0.88}]}, {"quantity": "the top electrode's electron barrier with the polarisation pointing away from it, less that with it pointing towards it, in eV", "methods_and_checks": ["Each is a shorted, periodic stack at 0 K, relaxed in r²SCAN+rVV10 in VASP from one domain, with interfaces that the learned potential PET-MAD proposed. The other methods are single points on that structure. The electrodes are strained onto the film, by amounts and in cells that can differ between members. An alloy is one ordered arrangement. A stack with an electrode of pure Fe, Co or Ni has collinear spin, and any other has no spin, even if it's magnetic. A barrier is the distance from the Fermi level to the film's band edge, extrapolated to its outermost cations along the straight line of the electrostatic potential at its middle's atoms, whose slope is the field. In a polar (001) fluorite that line is fitted with a tail from each face, which falls to 31% a plane, so its field is the one that the middle would have without the faces' distortions. A cubic electrode on a perovskite starts from one registry in both polarities, and otherwise each polarity has its own lowest interfaces. A change in their bonding can outweigh the imperfect screening, and reverse the sign. The barriers' changes on switching also miss our mark. Eight are a mean of 0.7 eV (130%) from measured ones, which is worse than guessing no change. SrRuO₃'s screening length on BaTiO₃ is 2.1 and 3.4 times two measured ones. An electrode twice as thick moved two stacks' changes by 0.05 eV (14 and 10%). Faces of nearly the same energy can have very different barriers, and the search can miss a lower one. Between HfO₂, Hf₀.₅Zr₀.₅O₂ and ZrO₂ on one electrode, beyond the usual shift between those films, 30% of the barriers differed by over 0.25 eV (14% of their mean), and the worst by 2.5 eV, which can reverse the change on switching. So such a difference may come from the face that was found, and not from the film or electrode."], "members": [{"member": "(001), 8 cation planes thick", "note": "Its cell has 79 Å², with an electrode strained by up to 4%. The film is reconstructed at the face that the polarisation points away from, which can move a barrier by several tenths of an eV. It has doubts on a distorted electrode.", "r²SCAN+rVV10": -0.13, "PBEsol": -0.1, "LDA": -0.08, "RPBE": -0.1, "TASK": -0.11}, {"member": "(111), 6 cation planes thick", "note": "Its cell has 45 Å², with an electrode strained by up to 7%. It has doubts on a distorted electrode.", "r²SCAN+rVV10": 0.36, "PBEsol": 0.33, "LDA": 0.33, "RPBE": 0.34, "TASK": 0.44}], "agreement": {"margin": 0.05, "all methods": {"on_each_member's_sign": {"agree": 2, "disagree": 0}, "on_each_pair's_order": {"agree": 1, "disagree": 0}}, "PBEsol against r²SCAN+rVV10": {"on_each_member's_sign": {"agree": 2, "disagree": 0}, "on_each_pair's_order": {"agree": 1, "disagree": 0}, "mean_difference": 0.0, "mean_absolute_difference_as_percent_of_the_mean_size": 12.2, "mean_absolute_difference_in_changes_between_members_as_percent_of_their_mean_size": 12.2}, "LDA against r²SCAN+rVV10": {"on_each_member's_sign": {"agree": 2, "disagree": 0}, "on_each_pair's_order": {"agree": 1, "disagree": 0}, "mean_difference": 0.01, "mean_absolute_difference_as_percent_of_the_mean_size": 16.3, "mean_absolute_difference_in_changes_between_members_as_percent_of_their_mean_size": 16.3}, "RPBE against r²SCAN+rVV10": {"on_each_member's_sign": {"agree": 2, "disagree": 0}, "on_each_pair's_order": {"agree": 1, "disagree": 0}, "mean_difference": 0.005, "mean_absolute_difference_as_percent_of_the_mean_size": 10.2, "mean_absolute_difference_in_changes_between_members_as_percent_of_their_mean_size": 10.2}, "TASK against r²SCAN+rVV10": {"on_each_member's_sign": {"agree": 2, "disagree": 0}, "on_each_pair's_order": {"agree": 1, "disagree": 0}, "mean_difference": 0.05, "mean_absolute_difference_as_percent_of_the_mean_size": 20.4, "mean_absolute_difference_in_changes_between_members_as_percent_of_their_mean_size": 12.2}}}, {"quantity": "the top electrode's effective screening length, in Å", "methods_and_checks": ["Each is a shorted, periodic stack at 0 K, relaxed in r²SCAN+rVV10 in VASP from one domain, with interfaces that the learned potential PET-MAD proposed. The other methods are single points on that structure. The electrodes are strained onto the film, by amounts and in cells that can differ between members. An alloy is one ordered arrangement. A stack with an electrode of pure Fe, Co or Ni has collinear spin, and any other has no spin, even if it's magnetic. A barrier is the distance from the Fermi level to the film's band edge, extrapolated to its outermost cations along the straight line of the electrostatic potential at its middle's atoms, whose slope is the field. In a polar (001) fluorite that line is fitted with a tail from each face, which falls to 31% a plane, so its field is the one that the middle would have without the faces' distortions. The effective screening length is ε₀ times the barrier's change on switching, over the displacement field's. A cubic electrode on a perovskite starts from one registry in both polarities, and otherwise each polarity has its own lowest interfaces. A change in their bonding can outweigh the imperfect screening, and reverse the sign. The barriers' changes on switching also miss our mark. Eight are a mean of 0.7 eV (130%) from measured ones, which is worse than guessing no change. SrRuO₃'s screening length on BaTiO₃ is 2.1 and 3.4 times two measured ones. An electrode twice as thick moved two stacks' changes by 0.05 eV (14 and 10%). Faces of nearly the same energy can have very different barriers, and the search can miss a lower one. Between HfO₂, Hf₀.₅Zr₀.₅O₂ and ZrO₂ on one electrode, beyond the usual shift between those films, 30% of the barriers differed by over 0.25 eV (14% of their mean), and the worst by 2.5 eV, which can reverse the change on switching. So such a difference may come from the face that was found, and not from the film or electrode."], "members": [{"member": "(001), 8 cation planes thick", "note": "Its cell has 79 Å², with an electrode strained by up to 4%. The film is reconstructed at the face that the polarisation points away from, which can move a barrier by several tenths of an eV. It has doubts on a distorted electrode.", "r²SCAN+rVV10": -0.01}, {"member": "(111), 6 cation planes thick", "note": "Its cell has 45 Å², with an electrode strained by up to 7%. It has doubts on a distorted electrode.", "r²SCAN+rVV10": 0.06}]}, {"quantity": "the field along the polarisation, in MV/cm", "methods_and_checks": ["Each is a shorted, periodic stack at 0 K, relaxed in r²SCAN+rVV10 in VASP from one domain, with interfaces that the learned potential PET-MAD proposed. The other methods are single points on that structure. The electrodes are strained onto the film, by amounts and in cells that can differ between members. An alloy is one ordered arrangement. A stack with an electrode of pure Fe, Co or Ni has collinear spin, and any other has no spin, even if it's magnetic. A barrier is the distance from the Fermi level to the film's band edge, extrapolated to its outermost cations along the straight line of the electrostatic potential at its middle's atoms, whose slope is the field. In a polar (001) fluorite that line is fitted with a tail from each face, which falls to 31% a plane, so its field is the one that the middle would have without the faces' distortions. A cubic electrode on a perovskite starts from one registry in both polarities, and otherwise each polarity has its own lowest interfaces. A change in their bonding can outweigh the imperfect screening, and reverse the sign. The barriers' changes on switching also miss our mark. Eight are a mean of 0.7 eV (130%) from measured ones, which is worse than guessing no change. SrRuO₃'s screening length on BaTiO₃ is 2.1 and 3.4 times two measured ones. An electrode twice as thick moved two stacks' changes by 0.05 eV (14 and 10%). Faces of nearly the same energy can have very different barriers, and the search can miss a lower one. Between HfO₂, Hf₀.₅Zr₀.₅O₂ and ZrO₂ on one electrode, beyond the usual shift between those films, 30% of the barriers differed by over 0.25 eV (14% of their mean), and the worst by 2.5 eV, which can reverse the change on switching. So such a difference may come from the face that was found, and not from the film or electrode."], "members": [{"member": "(001), 8 cation planes thick", "note": "Its cell has 79 Å², with an electrode strained by up to 4%. The film is reconstructed at the face that the polarisation points away from, which can move a barrier by several tenths of an eV. It has doubts on a distorted electrode.", "r²SCAN+rVV10": 0.73, "PBEsol": 0.57, "LDA": 0.48, "RPBE": 0.55, "TASK": 0.6}, {"member": "(111), 6 cation planes thick", "note": "Its cell has 45 Å², with an electrode strained by up to 7%. It has doubts on a distorted electrode.", "r²SCAN+rVV10": -2.46, "PBEsol": -2.25, "LDA": -2.26, "RPBE": -2.31, "TASK": -2.96}], "agreement": {"margin": 0.3, "all methods": {"on_each_member's_sign": {"agree": 2, "disagree": 0}, "on_each_pair's_order": {"agree": 1, "disagree": 0}}, "PBEsol against r²SCAN+rVV10": {"on_each_member's_sign": {"agree": 2, "disagree": 0}, "on_each_pair's_order": {"agree": 1, "disagree": 0}, "mean_difference": 0.025, "mean_absolute_difference_as_percent_of_the_mean_size": 11.6, "mean_absolute_difference_in_changes_between_members_as_percent_of_their_mean_size": 11.6}, "LDA against r²SCAN+rVV10": {"on_each_member's_sign": {"agree": 2, "disagree": 0}, "on_each_pair's_order": {"agree": 1, "disagree": 0}, "mean_difference": -0.025, "mean_absolute_difference_as_percent_of_the_mean_size": 14.1, "mean_absolute_difference_in_changes_between_members_as_percent_of_their_mean_size": 14.1}, "RPBE against r²SCAN+rVV10": {"on_each_member's_sign": {"agree": 2, "disagree": 0}, "on_each_pair's_order": {"agree": 1, "disagree": 0}, "mean_difference": -0.015, "mean_absolute_difference_as_percent_of_the_mean_size": 10.3, "mean_absolute_difference_in_changes_between_members_as_percent_of_their_mean_size": 10.3}, "TASK against r²SCAN+rVV10": {"on_each_member's_sign": {"agree": 2, "disagree": 0}, "on_each_pair's_order": {"agree": 1, "disagree": 0}, "mean_difference": -0.315, "mean_absolute_difference_as_percent_of_the_mean_size": 19.7, "mean_absolute_difference_in_changes_between_members_as_percent_of_their_mean_size": 11.6}}}]}